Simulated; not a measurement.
{"formula": "Pd2Cu2P", "space_group": "Ccc2", "property": "plasma frequency and Fermi velocity", "method": {"name": "r²SCAN", "program": "The DFT code and BoltzTraP2 26.3.1", "known_error": "In our tests on 28 metals, its plasma frequencies missed the measured ones by 13% in the median and were mostly too high, most of all in the magnets Fe and FeSn, at 1.7 and 2.6 times the measured."}, "notes": ["BoltzTraP2 interpolated the bands from 665 irreducible k-points. The sums over the Fermi surface are at 300 K, without spin–orbit coupling. The plasma frequency is Drude's, unscreened. All electrons are taken to have one mean free path λ, which isn't calculated. Correlations that make electrons heavier are left out."], "structure": {"cell": {"a": 6.892, "b": 7.212, "c": 5.46}, "sites": [["Pd", "8d", 0.2028, 0.0524, 0], ["Cu", "8d", 0.0486, 0.3035, 0.3235], ["P", "4c", 0.25, 0.25, 0.6553]], "relaxed_in": "r²SCAN", "starting_structure": "a calculated one from the Materials Project"}, "values": {"plasma_frequency_eV": 3.28, "rms_fermi_velocity_1e5_m_per_s": 3.93, "resistivity_times_mean_free_path_1e-16_ohm_m2": 19.2, "lowest_plasma_frequency_eV": 2.25, "highest_plasma_frequency_eV": 3.72, "resistivity_times_mean_free_path_along_best_axis_1e-16_ohm_m2": 14.9, "resistivity_times_mean_free_path_along_worst_axis_1e-16_ohm_m2": 38.0}, "ground_state": {"method": "r²SCAN", "program": "dft", "energy_above_hull_meV_per_atom": 6, "magnetic_order": "none"}, "notes_on_the_results": {"notes": ["The plasma frequency is 3.72 eV along b, 3.67 along a and 2.25 along c, with a root mean square of 3.28. On their own k-mesh, these sums have 0.36 states per eV and atom at the Fermi level.", "The resistivity times λ is 14.9 × 10⁻¹⁶ Ω m² along a, 15.9 along b and 38.0 along c, with a harmonic mean of 19.2."]}, "run_times": {"this_property": ["r²SCAN single point with band energies, 5 runs (10 atoms, 320 k-points): from 14 s (bands at 111 k-points) to 33 s (bands at 665 k-points) on 16 vCPUs (AMD EPYC), summing to 1.8 min.", "BoltzTraP2, band interpolation and Boltzmann transport, 3 runs (10 atoms, 4 bands): from 4 s (111 irreducible k-points) to 6 s (665 irreducible k-points) on 4 vCPUs (AMD EPYC), summing to 15 s.", "Together these used 30 vCPU-minutes."]}}